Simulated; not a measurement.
{"formula": "FeRhP6", "space_group": "C2/m", "property": "plasma frequency and Fermi velocity", "method": {"name": "r²SCAN", "program": "The DFT code and BoltzTraP2 26.3.1", "known_error": "In our tests on 28 metals, its plasma frequencies missed the measured ones by 13% in the median and were mostly too high, most of all in the magnets Fe and FeSn, at 1.7 and 2.6 times the measured."}, "notes": ["BoltzTraP2 interpolated the bands from 2355 irreducible k-points. The sums over the Fermi surface are at 300 K, without spin–orbit coupling. The plasma frequency is Drude's, unscreened. All electrons are taken to have one mean free path λ, which isn't calculated. Correlations that make electrons heavier are left out.", "These are the figures of the magnetic order that is given, and can change much with that order.", "The remaining notes are on the crystal's structure and ground state.", "r²SCAN puts the magnetic metals Cr, Fe and Co too low in energy beside many of their compounds, so one that has been made can seem unstable, most of all where that element is among its competing phases.", "r²SCAN can give a metal moments that are too large, or that the real one lacks, and can choose the wrong order."], "caution": "Some of these results are doubtful; see the notes after them.", "values": {"plasma_frequency_eV": 0.68, "rms_fermi_velocity_1e5_m_per_s": 2.19, "resistivity_times_mean_free_path_1e-16_ohm_m2": 248, "lowest_plasma_frequency_eV": 0.63, "highest_plasma_frequency_eV": 0.72, "resistivity_times_mean_free_path_along_best_axis_1e-16_ohm_m2": 210, "resistivity_times_mean_free_path_along_worst_axis_1e-16_ohm_m2": 311}, "structure": {"cell": {"a": 11.128, "b": 7.9, "c": 7.885, "beta": 134.78}, "sites": [["Fe", "4e", 0.25, 0.25, 0], ["Rh", "4f", 0.25, 0.25, 0.5], ["P", "4i", 0.138, 0, 0.2807], ["P", "4i", 0.1458, 0, 0.9971], ["P", "8j", 0.0078, 0.3543, 0.6502], ["P", "8j", 0.1463, 0.3579, 0.1383]], "relaxed_in": "r²SCAN", "starting_structure": "a calculated one from the Alexandria database"}, "ground_state": {"method": "r²SCAN", "program": "dft", "energy_above_hull_meV_per_atom": 44, "magnetic_order": "antiferromagnetic"}, "notes_on_the_results": {"notes": ["The plasma frequency is 0.72 eV at 5° from a, 0.69 at 5° from the normal to the ab plane and 0.63 along b, with a root mean square of 0.68. On their own k-mesh, these sums have 0.057 states per eV and atom at the Fermi level.", "The resistivity times λ is 210 × 10⁻¹⁶ Ω m² at 20° from c, 242 at 20° from the normal to the bc plane and 311 along b, with a harmonic mean of 248.", "In this method it has few carriers, whose number rests on a slight overlap of the bands, so these figures are only rough.", "The remaining notes are on the crystal's structure and ground state.", "The ground state's bands, in r²SCAN, touch or overlap only slightly, and that functional can close a real gap."]}, "run_times": {"this_property": ["r²SCAN single point with band energies, 17 runs (32 atoms, 210 k-points, spin-polarised): from 62 s (bands at 48 k-points) to 5.5 min (bands at 320 k-points) on 16 vCPUs, summing to 44 min.", "BoltzTraP2, band interpolation and Boltzmann transport, 5 runs (32 atoms, 10 bands): from 2 s (48 irreducible k-points) to 26 s (2,355 irreducible k-points) on 4 vCPUs (AMD EPYC), summing to 41 s.", "Together these used 12 vCPU-hours."]}}